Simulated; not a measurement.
{"formula": "MnV(PO4)2", "space_group": "P1", "property": "refractive index and optical absorption", "method": {"name": "r²SCAN+U by independent particles, moved to HSE06's gap, without excitons, local fields, phonons or spin–orbit coupling", "program": "dft", "known_error": "We have no test on magnets, and in our tests on 54 other crystals with direct gaps over 1.2 eV, it missed the refractive index measured below the gap by 3% on average."}, "notes": ["HSE06 can hold up moments and open a false gap in a compound that is really a metal, as many with one d electron or a mixed valence are.", "The onsets share the error of HSE06's gap. In our tests on 44 magnetic insulators of 3d metals, HSE06 missed the measured gap, mostly an edge of absorption, by 0.7 eV on average, and was usually too wide.", "The remaining notes are on the crystal's structure and ground state.", "In our tests on oxides, the gap in r²SCAN with a U missed measured ones by 0.5 eV on average, and was about as often too wide as too narrow.", "r²SCAN+U can choose the wrong magnetic order, or give one to a crystal that really has none.", "With a U, an order of the d orbitals can distort a crystal far more than it really does."], "caution": "Some of these results are doubtful; see the notes after them.", "structure": {"cell": {"a": 8.428, "b": 8.505, "c": 8.506, "alpha": 119.11, "beta": 119.5, "gamma": 90.43}, "sites": [["Mn", "1a", 0, 0, 0], ["Mn", "1a", 0.1381, 0.8585, 0.709], ["Mn", "1a", 0.6389, 0.3547, 0.7112], ["V", "1a", 0.2806, 0.7132, 0.4281], ["V", "1a", 0.493, 0.498, 0.0001], ["V", "1a", 0.7826, 0.2096, 0.4199], ["P", "1a", 0.0924, 0.3145, 0.9199], ["P", "1a", 0.1843, 0.3988, 0.5073], ["P", "1a", 0.3864, 0.8953, 0.209], ["P", "1a", 0.6006, 0.1046, 0.9203], ["P", "1a", 0.6793, 0.6002, 0.4946], ["P", "1a", 0.8859, 0.8143, 0.2068], ["O", "1a", 0.0185, 0.3508, 0.5254], ["O", "1a", 0.0515, 0.8054, 0.3903], ["O", "1a", 0.0855, 0.1218, 0.8971], ["O", "1a", 0.1239, 0.4747, 0.1281], ["O", "1a", 0.1614, 0.2448, 0.3032], ["O", "1a", 0.1896, 0.5917, 0.5348], ["O", "1a", 0.2214, 0.9062, 0.0259], ["O", "1a", 0.2526, 0.3512, 0.8913], ["O", "1a", 0.3326, 0.8682, 0.3409], ["O", "1a", 0.3798, 0.4274, 0.7011], ["O", "1a", 0.4069, 0.9432, 0.7503], ["O", "1a", 0.4499, 0.7336, 0.0938], ["O", "1a", 0.5211, 0.6605, 0.5206], ["O", "1a", 0.5518, 0.0889, 0.3758], ["O", "1a", 0.5783, 0.2707, 0.8893], ["O", "1a", 0.6255, 0.5278, 0.2626], ["O", "1a", 0.6459, 0.1709, 0.1458], ["O", "1a", 0.6981, 0.4347, 0.5264], ["O", "1a", 0.7236, 0.6194, 0.0391], ["O", "1a", 0.7608, 0.0488, 0.8953], ["O", "1a", 0.8204, 0.9732, 0.3227], ["O", "1a", 0.8717, 0.7573, 0.6534], ["O", "1a", 0.8951, 0.2849, 0.7273], ["O", "1a", 0.9398, 0.8454, 0.076]], "relaxed_in": "r²SCAN+U (U = 1.7 eV on Mn and 1 eV on V)", "starting_structure": "a calculated one from the Materials Project"}, "values": {"refractive_index_at_long_wavelengths": 1.88, "electronic_permittivity": 3.55, "refractive_index_at_589_nm": 1.85, "refractive_index_at_589_nm_by_polarisation": {"at 58° from a": 1.79, "at 47° from a": 1.86, "at 31° from b": 1.92}, "birefringence_at_long_wavelengths": 0.06, "birefringence_at_589_nm": 0.13, "abbe_number": null, "onset_of_direct_absorption_at_1_per_μm_eV": 1.85, "onset_above_band_gap_eV": 0.01, "onset_of_direct_absorption_at_10_per_μm_eV": 1.89, "direct_absorption_at_589_nm_per_μm": 2.4, "efficiency_of_an_ideal_solar_cell_0.5_μm_thick_by_direct_absorption_percent": 17.0}, "ground_state": {"method": "r²SCAN+U", "program": "dft", "energy_above_hull_meV_per_atom": 17, "magnetic_order": "antiferromagnetic", "kind_of_order_is_decided_in_this_method": false}, "notes_on_the_results": {"notes": ["Every transition is moved up by 1.33 eV, which makes the least direct gap 1.85 eV, as in HSE06. That is also its band gap.", "The transition across r²SCAN+U's least direct gap is forbidden or nearly so: its Kane energy 2|p|²/m is under 0.01 eV. No transition at that point up to 3.0 eV higher has a mean Kane energy of 1 eV. But absorption is strong just above that gap, so the transition across the least direct gap doesn't describe the edge.", "The polarisations' onsets lie close together: their spread, from where one reaches 1 per μm to where all do, is 0.02 eV.", "Up to 9 eV, the mean ε₂, smoothed by 0.1 eV, has peaks of 0.89 at 2.9 eV, 2.2 at 4.2 eV, 2.4 at 5.2 eV and 1.9 at 6.4 eV.", "Light of 589 nm lies above the direct gap, so the index there is the real part of a complex one, which we haven't tested and which can change fast with the wavelength. The mean index doesn't rise from 656 nm to 486, where it is 2.22 and 1.99, so it has no Abbe number.", "Sunlight (AM1.5G) offers 18.4 mA/cm² above the band gap of 1.85 eV, of which a film 500 nm thick on a mirror, with no reflection at its front, absorbs 12.0. With only the radiative loss of a perfect absorber with that gap, a film's efficiency would be 17.0%. That is as uncertain as the absorption near the edge.", "The shift exceeds the gap that it corrects, so the strength of the absorption near the edge is uncertain. Where that absorption is strong, the index is uncertain too, even at long wavelengths. In a magnet one shift for all transitions is crude, and those within an ion's own shell, which colour many such crystals, are missing.", "The remaining notes are on the crystal's structure and ground state.", "The crystal's relaxation began in space group R3 with 36 atoms in the primitive cell, and didn't keep that symmetry.", "The magnetic order is undecided, since the lowest states are too close to rank with confidence."]}, "run_times": {"this_property": ["HSE06 single point with band energies (72 atoms, 6 k-points, bands at 6 k-points, spin-polarised): 5.6 min on 32 vCPUs (AMD EPYC).", "r²SCAN+U single point with independent-particle optics (72 atoms, 72 k-points, 256 empty bands, k·p interpolation between the k-points, spin-polarised): 2.1 h on 32 vCPUs (AMD EPYC).", "r²SCAN+U single point with independent-particle optics (72 atoms, 72 k-points, 1 k-point for the optics, 149 empty bands, spin-polarised): 62 min on 16 vCPUs (AMD EPYC).", "Together these used 87 vCPU-hours."]}}